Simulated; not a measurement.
{"title": "A matched pair for the selective deposition of HfO₂: HfCl₄, with no inhibitor, on Cu(111) and on H-terminated SiC", "precursor": "HfCl₄ [hafnium tetrachloride]", "series": ["Selective deposition: each precursor, with no inhibitor, on two surfaces. The first is bare Cu(111), and the second is 4H-SiC(0001), with one H on each top Si atom", "Selective deposition: HfCl₄ [hafnium tetrachloride], with no inhibitor, on two surfaces. The first is bare Cu(111), and the second is each member in turn"], "method": "Plane-wave PAW DFT, on periodic slabs. Learned potentials quenched any glass and proposed the poses and paths, and r²SCAN+rVV10 refined the lowest, so it gives the structures, bond lengths and charges. The other functionals' energies are single points on those structures, with hybrids only where the slab has a gap. A lower pose or path may exist, and only a few sorts of first reaction were searched.", "known_errors": "Such calculations failed our test of whether they predict a measured selectivity. A kinetic rule, which we fixed beforehand, turned their energies into a call of growth on one surface, on the other, or with no selectivity. It was right for 22 of 50 published cases (44%), where always saying “no selectivity” is right for 25. Of the 25 selective cases it got 6 and had 3 backwards, and it called 9 of the other 25 selective. Where all the functionals agreed it was right for 19 of 38. On 24 further cases it got 11, as does that same guess. This tests the slabs, the energies and that rule together, and says nothing of any one energy's accuracy. The simpler comparisons of rates that are given here weren't tested themselves, and neither they nor the methods' agreement should be read as a forecast of whether or where a film grows. Each surface is one small, ideal patch, which is taken to stay as it is. A rate is that of the most reactive site that was found, however scarce, so a face with few such sites can seem as reactive as one with many. Steps, grain boundaries, dirt, later reactions, the precursor's decomposition in the gas and the growth of nuclei are left out, so a ratio of first steps' rates isn't a film's selectivity. This method's transition states missed our check against measurements: r²SCAN+rVV10 put 18 of 19, mostly of small molecules on silicon and metals, lower against the gas than experiments do, and was off by 0.38 eV on average (76% of their mean size, or 3.7 decades in a rate at 250 °C), and rev-vdW-DF2 by 0.30 eV (59%). A second check judged r²SCAN+rVV10's mean errors by pass marks that we fixed beforehand. Its measurements are mostly of small molecules, and its desorptions mostly of weakly bound ones, near 200 K. The 55 free-energy barriers to desorption from metals were 22% off, mostly too high, which passes, but is no better than guessing one value for all (rev-vdW-DF2 was 30% off, mostly too low, and misses). Without Au and Ag r²SCAN+rVV10's error is 32%, which would miss. The 31 on bare oxides and graphite were 18% off, which passes (rev-vdW-DF2 was 29% off, and misses). The 20 prefactors of desorption were 1.5 decades off, mostly too high, which only just passes, but is no better than guessing one value for all. The 16 free-energy barriers to a first reaction on metals were 26% off, mostly too low, which misses (rev-vdW-DF2 was 26% off, mostly too low, and misses). The 14 free-energy barriers to a layer's decomposition on metals were 51% off, mostly too high, which misses, and is no better than guessing one value for all (rev-vdW-DF2 was 50% off, and misses). The worst was four times too high, in a perfect layer that left its fragments no free site, and 3 more layers gave no value. The 10 chances that a precursor reacts at a collision were 4.2 decades off, too high in 8, which misses, and is no better than guessing one value for all (rev-vdW-DF2 was 4.0 decades off, too high in 8, and misses). About half of those references are our estimates from the dose that saturates a face, whereas the calculation is for its best site. The 12 chances that H₂ or CH₄ reacts at a collision with a metal were 1.6 decades off, too high in 12, which passes (rev-vdW-DF2 was 1.0 decades off, too high in 10, and passes). The 43 full layers' densities were 27% off, which misses. On metals the outcome was right for 42 of 43 molecules that react on heating, and 18 of 27 that leave whole, which misses. Another 5 of its slowest cases hadn't ended. No rate was checked for a precursor of Mo, Ru or Hf, on a native oxide, or for any precursor on a layer.", "definitions": "Energies are electronic ones, in eV, with no zero-point term. A binding energy, a top and a reaction energy count from the surface and the molecule apart, and are negative where they lie lower. A reaction's top is its highest saddle, or what stands in for one, and its products may lie higher still. Its barrier is that top above the whole molecule's bound state, as it's given. No barrier was searched between that state and the gas or a path's start, so the desorption barrier is taken as the binding's size. A reaction's values are those of the site where its path was followed, and its product may lie lower at another. A table of the fastest reaction's rates takes each method's own fastest at each temperature. A star marks what is bound to the surface, and ·H a molecule or ligand that has taken up a hydrogen.", "rates": {"about": "Rates are by transition-state theory, from each named method's energies on r²SCAN+rVV10's structures, with a value for each temperature. The spread is the range of the methods' logarithms. rev-vdW-DF2 and optB88-vdW are close kin, so their agreement shows little. Gases are ideal, with their translation, rigid rotation, symmetry number and spin. Calculated vibrations are r²SCAN+rVV10's harmonic ones, of the whole molecule and of the surface's light atoms that it engages. A small imaginary one counts as real, and any under 50 cm⁻¹ is raised to that. Estimated vibrations come from a rule of ours, which turns a gas's rigid motions into soft vibrations and is fitted to calculated ones, so their prefactors are only typical ones. On 919 calculated states, most of them outside that fit, it misses the free energy's thermal part by 12% on average (about 13-fold in a rate at 280 °C), and by far more with bulky ligands, so it's shifted to match a like calculated state where there is one. Every site is taken to cover 0.2 nm², to match the calculated one, to ignore its neighbours and to trap each molecule that strikes it while it's empty. Desorption follows from that by detailed balance. “At once” marks a constant over kT/h, about 10¹³ s⁻¹, where this theory fails and no spread is given. A reaction's rate is how fast an unreacted site is converted for good, if that were its only reaction. A product can fall back until its by-product leaves, or until a further step uses it up, which is assumed to take a second. Only the time that a site spends unreacted is counted, so a rate can exceed that step's. The rate includes the wait for a molecule, so it can't exceed the collisions, and methods that all reach that limit may still differ on the barrier. Tunnelling, other conformers and a weakly bound molecule's free gliding are left out, so the spread isn't the whole error. These are single steps on an ideal face, and not rates of growth.", "celsius": [150, 250, 350], "pressures_Pa": {"precursor": 10}}, "surfaces": {"Cu(111)": {"is": "bare Cu(111)", "work_function_eV": {"r²SCAN+rVV10": 4.93}}, "H-terminated SiC": {"is": "4H-SiC(0001), with one H on each top Si atom", "note": "It ends on a hexagonally stacked bilayer, which is one of this polytype's two sorts of terrace.", "slab's_band_edges_from_the_vacuum_eV": {"r²SCAN+rVV10": {"highest_filled": -6.14, "lowest_empty": -3.3}, "HSE06-D3(BJ)": {"highest_filled": -6.51, "lowest_empty": -3.08}}}}, "precursor_on_the_clean_surfaces": {"Cu(111)": {"cell": "0.88 nm², 64 atoms before the gas, 4×4 k-points and 510 eV", "whole_molecule": {"held_by": "4 bonds between its Hf and the face's Cu and 3 bonds between its Cl and the face's Cu", "shortest_distances_Å": {"its Hf to the face's Cu": 2.51, "its Cl to the face's Cu": 2.43}, "its_most_stretched_bond": "Hf–Cl, by 8%", "bader_charge_of_the_bound_molecule_e": -0.3, "binding_energy_eV": {"r²SCAN+rVV10": -1.24, "rev-vdW-DF2": -0.72, "optB88-vdW": -0.78, "spread": "0.52 eV (42%)"}, "vibrations": "calculated", "desorption": {"log10_prefactor_per_second_at_250_C": 16.5, "log10_rate_constant_per_second": {"r²SCAN+rVV10": [3.0, 5.6, 7.4], "rev-vdW-DF2": [9.2, 10.6, 11.6], "optB88-vdW": [8.5, 10.1, 11.1], "spread": [6.2, 5.0, 4.2]}}}, "fastest_reaction_by_r²SCAN+rVV10_at_250_C": {"equation": "HfCl₄ → HfCl₃* + Cl*", "doubts": ["Some of these results are doubtful; see the notes after them."], "sort": "scission of its Hf–Cl bond", "lengths_at_its_top_Å": {"Hf–Cl, parting": 2.95}, "bader_charge_of_the_gas's_atoms_at_its_end_e": -0.21, "barrier_eV": {"r²SCAN+rVV10": 0.13, "rev-vdW-DF2": 0.08, "optB88-vdW": 0.08, "spread": "0.05 eV (38%)"}, "top_eV": {"r²SCAN+rVV10": -1.11, "rev-vdW-DF2": -0.64, "optB88-vdW": -0.7, "spread": "0.47 eV (42%)"}, "reaction_energy_eV": {"r²SCAN+rVV10": -1.19, "rev-vdW-DF2": -0.71, "optB88-vdW": -0.77, "spread": "0.48 eV (40%)"}, "vibrations": "calculated", "log10_prefactor_per_second_at_250_C": 12.8, "notes_on_the_results": {"doubts": ["By r²SCAN+rVV10 at 250 °C its product mostly falls back, so its rate rests on the assumed further step, and would be higher if that is quicker, as when its parts move apart on the metal or one of them desorbs."]}}, "log10_rate_of_the_fastest_reaction_per_site_per_second": {"r²SCAN+rVV10": [0.0, -1.4, -3.1], "rev-vdW-DF2": [-4.6, -6.1, -7.0], "optB88-vdW": [-3.9, -5.5, -6.5], "spread": [4.6, 4.7, 3.9]}}, "H-terminated SiC": {"cell": "0.98 nm², 120 atoms before the gas, 1×1 k-points and 510 eV", "whole_molecule": {"held_by": "no bond or hydrogen bond, going by distances", "shortest_distances_Å": {"its Hf to the face's H": 3.38}, "bader_charge_of_the_bound_molecule_e": -0.01, "binding_energy_eV": {"r²SCAN+rVV10": -0.32, "rev-vdW-DF2": -0.31, "optB88-vdW": -0.44, "HSE06-D3(BJ)": -0.53, "ωB97M-V": -0.4, "spread": "0.22 eV (69%)"}, "vibrations": "calculated", "desorption": {"log10_rate_constant_per_second": {"r²SCAN+rVV10": ["at once", "at once", "at once"], "rev-vdW-DF2": ["at once", "at once", "at once"], "optB88-vdW": [12.1, 12.9, "at once"], "HSE06-D3(BJ)": [11.1, 12.1, 12.7], "ωB97M-V": [12.6, "at once", "at once"]}}}, "fastest_reaction_by_r²SCAN+rVV10_at_250_C": {"equation": "Si–H* + HfCl₄ → Si–Cl* + HfHCl₃", "sort": "a swap of its Cl for the hydrogen of the face's Si–H", "lengths_at_its_top_Å": {"Si–H, parting": 1.68, "Si–Cl, forming": 2.6, "Hf–H, forming": 2.01}, "barrier_eV": {"r²SCAN+rVV10": 1.6, "rev-vdW-DF2": 1.58, "optB88-vdW": 1.62, "HSE06-D3(BJ)": 1.45, "ωB97M-V": 1.61, "spread": "0.17 eV (11%)"}, "top_eV": {"r²SCAN+rVV10": 1.28, "rev-vdW-DF2": 1.28, "optB88-vdW": 1.18, "HSE06-D3(BJ)": 0.92, "ωB97M-V": 1.2, "spread": "0.36 eV (28%)"}, "reaction_energy_with_the_by_product_in_the_gas_eV": {"r²SCAN+rVV10": 1.05, "rev-vdW-DF2": 1.02, "optB88-vdW": 1.02, "HSE06-D3(BJ)": 0.94, "ωB97M-V": 0.89, "spread": "0.16 eV (15%)"}, "desorption_barrier_of_the_by_product_eV": {"r²SCAN+rVV10": 0.23, "rev-vdW-DF2": 0.12, "optB88-vdW": 0.19, "HSE06-D3(BJ)": 0.53, "ωB97M-V": 0.21, "spread": "0.41 eV (178%)"}, "vibrations": "calculated", "log10_prefactor_per_second_at_250_C": 11.8}, "log10_rate_of_the_fastest_reaction_per_site_per_second": {"r²SCAN+rVV10": [-16.5, -13.4, -11.3], "rev-vdW-DF2": [-16.4, -13.4, -11.3], "optB88-vdW": [-15.2, -12.4, -10.5], "HSE06-D3(BJ)": [-12.2, -10.0, -8.4], "ωB97M-V": [-15.5, -12.6, -10.7], "spread": [4.3, 3.4, 2.9]}, "other_reactions": [{"equation": "Si–H* + HfCl₄ → Si–HfCl₃* + HCl", "r²SCAN+rVV10": {"top_eV": 2.51, "reaction_energy_with_the_by_product_in_the_gas_eV": 2.22}}]}}, "comparison": {"about": "These are calculated steps on ideal slabs, and no forecast of whether or where a film grows, even where the methods agree. A rule that we built on such steps called 22 of 50 published cases of selective deposition rightly (44%), where always saying “no selectivity” gets 25. What follows comes from the same states as the rates above. The precursor's uptake is how often an empty site gains it for at least a second. Where the bound molecule stays that long, every collision is assumed to count, less any that a calculated saddle before that state turns back. Otherwise it's the collisions times the chance of its likeliest reaction that leaves its central atom there. It has a range where a product can fall back or carry that atom off, or where the whole molecule, if it ignored its neighbours, would fill most sites but leaves within a second, as the further step that uses that state up takes a second or no time. Where r²SCAN+rVV10 has a by-product leave within that second, its calculated exit is the further step, and gives no range.", "log10_of_the_precursor's_uptake_on_Cu(111)_over_that_on_H-terminated SiC": {"r²SCAN+rVV10": ["17.6 to 35.2", "12.0 to 29.3", "8.2 to 25.3"], "rev-vdW-DF2": ["11.7 to 34.1", "7.3 to 28.4", "4.2 to 24.5"], "optB88-vdW": ["11.3 to 33.3", "6.9 to 27.8", "3.9 to 24.0"], "spread": [6.3, 5.1, 4.3]}, "at_250_C": "By r²SCAN+rVV10, on Cu(111) the precursor is taken up by reacting (HfCl₄ → HfCl₃* + Cl*), at about 10^-1 s⁻¹, or at about 10^4 s⁻¹ if that product, which can fall back, is used up at once. On H-terminated SiC the precursor is taken up by reacting (Si–H* + HfCl₄ → Si–HfCl₃* + HCl), at under 10^-10 s⁻¹. Its calculated uptake is at least tenfold faster on Cu(111) by all 3 methods."}, "run_times": {"about": "Measured hours of all the calculations that this pair draws on, most of which other records share. A card is a GPU.", "programs": ["dft", "dft", "PET-MAD-S 1.6.0", "simple-dftd3 1.7"], "r²SCAN+rVV10": {"core_hours": 90.41}, "rev-vdW-DF2": {"core_hours": 13.67}, "optB88-vdW": {"core_hours": 11.76}, "HSE06-D3(BJ)": {"core_hours": 13.41}, "ωB97M-V": {"core_hours": 41.16}, "searches, and other runs": {"core_hours": 47.87, "card_hours": 0.03}}}